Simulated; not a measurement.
{"step": "Ni(EtCp)* + O* → Ni(cyclo[C(CHCH3)CHCHCHCH])* + OH*", "abbreviations": {"EtCp": "ethylcyclopentadienyl, C7H9"}, "face": "Ni(111)", "about": "Part of a network of reactions for the thermal atomic layer deposition of Ni on itself. The slab was cut from the crystal at rev-vdW-DF2's lattice (a = 3.497 Å), and is 6.1 Å thick, with its lowest 50% of atoms held. It's a magnet in rev-vdW-DF2, with up to 0.7 μB on an atom, and the learned potentials that proposed its structures take no spin. In rev-vdW-DF2's tests of this slab with Cl, CO and an adatom, a finer k-mesh than the energies' moved an energy of adsorption by up to 0.01 eV (0.8%), a wider cell (where the site was the same) by 0.007 eV (0.4%), and more held layers by 0.01 eV (0.6%), where the percentages are of those energies' mean size. r²SCAN+rVV10 makes the clean slab a stronger magnet than rev-vdW-DF2 does (0.81 μB an atom against 0.65), and can stand apart on it: counted from CH₄ and H₂, it puts a C atom 0.48 eV higher, against at most 0.13 on the pure metals without spin.", "method": "Plane-wave PAW DFT in our DFT code. rev-vdW-DF2 made the structures and vibrations, from starts that learned potentials proposed, and r²SCAN+rVV10, optB88-vdW and RPBE are single points on those structures. optB88-vdW is close kin to rev-vdW-DF2, so their agreement shows little, and RPBE has no dispersion, so it binds large fragments too weakly. A star marks what is adsorbed. Each fragment is alone in its cell on a clean face, where a film that grows is crowded and rough. Energies are electronic, with no zero-point energy unless they say so. The slab is Ni64, with its lowest 32 atoms held, in a cell of 0.85 nm² by 25 Å, with a dipole correction. Its k-mesh is 2×2 shifted for structures and 3×3 shifted for energies, which are extrapolated from a Gaussian smearing of 0.2 eV. Each energy had a search for lower electronic states. rev-vdW-DF2's also tested for a magnet, and the other methods have spin only where it found one. Wavenumbers are with the slab held still, so by the reduced mass the stretch of a bond to one of its atoms is too low, by up to about half where that atom is much the lighter. Reactants and products are each at their lowest found, and apart, from runs that aren't among those timed here. Atoms count as bonded within 1.22 times the sum of their covalent radii plus 0.1 Å, and hollows of different stacking aren't told apart.", "search": "The learned potential PET-MAD began 18 scans and 40 guesses with the bonds half made, and refined the lowest, which it also tried at 24 other places. Another learned potential climbed from 32 copies of the lowest tops. DFT tried 4 of the lowest paths, and a lower one may exist. Moves between sites and conformers are taken to be faster than the step. One calculator jumped between all these structures, which is the likely cause of any warning on its trajectory's energy.", "known_errors": ["Against 15 barriers of small molecules on Ru, Rh, Ir and NiAl, derived from measurements (three are those of functionals that match molecular beams, one of them RPBE), the mean absolute error was 0.41 eV (46% of the mean size) in rev-vdW-DF2, 0.50 (55%) in r²SCAN+rVV10, 0.35 (39%) in optB88-vdW and 0.16 (18%) in RPBE. On average rev-vdW-DF2 put the 7 from the gas 0.56 eV (77%) too low, the 5 splittings on the surface 0.29 eV (31%) too low and the 3 recombinations 0.28 eV (22%) too high. In rev-vdW-DF2, 29 differences between them of over 0.2 eV (0.87 on average) were 58% off, and 86% had the right sign. So rev-vdW-DF2 missed our pass mark (0.2 eV and 25%, with differences under 50% off and 85% right in sign). RPBE met it. Trends between faces are barely tested. No measured case had a halogen, a precursor or a large ligand, or was on Mo or a silicide.", "In all 26 whole reactions that were checked against tabulated enthalpies (of metal halides, carbonyls and RuO₄), all four methods put the way from the gaseous precursor to the film too far uphill, by a mean 1.6 to 1.9 eV a molecule (47% to 57% of the mean size). Their spread doesn't show this error, and how it's shared among the steps is unknown.", "A random 162 steps were searched again on PET-MAD alone, about three times as hard and from another seed. In rev-vdW-DF2 its top was over 0.1 eV lower (about 14% of a typical barrier) in 24, and that much higher in 11. Only 10 of the lower ones were converged saddles that lead to the products, and those were at most 0.5 eV lower.", "As a test of the program alone, VASP made r²SCAN+rVV10 single points on the same structures for 1099 steps of smaller fragments without spin. Its barriers differed from our DFT code's by a mean 0.004 eV (0.6% of their mean size), and by at most 0.03."], "outcome": "The top is a saddle that was converged on DFT's forces, with a negative curvature along its mode. DFT relaxations from its two sides gave the structures before and after it. Those could stop at 0.05 eV/Å, so either may be a shelf and no true minimum.", "top_above_the_reactants_eV": {"rev-vdW-DF2": 0.85, "r²SCAN+rVV10": 0.79, "optB88-vdW": 0.88, "RPBE": 0.94, "range": "0.15 eV, 17% of their mean size (0.09 eV without RPBE)"}, "reaction_energy_eV": {"rev-vdW-DF2": 0.15, "r²SCAN+rVV10": 0.08, "optB88-vdW": 0.3, "RPBE": 1.1, "range": "1.02 eV, 250% of their mean size (0.22 eV without RPBE)", "signs": "agree"}, "rates": {"about": "By transition-state theory, at kT/h over the highest in free energy of the top and the two sides, with no tunnelling, diffusion or count of equivalent paths. Where two fragments meet, a constant is per site, and is to be multiplied by both coverages. The adsorbate's atoms vibrate harmonically on a rigid slab, with imaginary modes and those under 50 cm⁻¹ raised to that, which understates the entropy of what is loosely bound.", "°C": [200, 300, 400], "forward": {"rev-vdW-DF2_zero_point_change_to_the_top_eV": -0.16, "rev-vdW-DF2_prefactor_over_the_top_at_300_°C_per_s": "4.7e+12", "log10_rate_constant_per_s": {"rev-vdW-DF2": [5.3, 6.6, 7.6], "r²SCAN+rVV10": [5.9, 7.1, 8.0], "optB88-vdW": [5.0, 6.4, 7.4], "RPBE": [2.0, 4.0, 5.3], "range": [3.9, 3.1, 2.7], "range_without_RPBE": [0.9, 0.7, 0.6]}}, "backward": {"rev-vdW-DF2_zero_point_change_to_the_top_eV": -0.02, "rev-vdW-DF2_prefactor_over_the_top_at_300_°C_per_s": "2.2e+13", "log10_rate_constant_per_s": {"rev-vdW-DF2": [6.1, 7.4, 8.3], "r²SCAN+rVV10": [6.0, 7.3, 8.1], "optB88-vdW": [7.5, 8.5, 9.2], "RPBE": [13.0, 13.1, 13.1], "range": [7.0, 5.8, 5.0], "range_without_RPBE": [1.5, 1.2, 1.1]}}}, "in_rev-vdW-DF2": {"apart": {"Ni(EtCp)*": "Ni to 3 Ni", "O*": "O to 3 Ni", "Ni(cyclo[C(CHCH3)CHCHCHCH])*": "Ni to 4 Ni; C to 1 Ni (×5)", "OH*": "O to 3 Ni"}, "along_the_path": {"before": {"eV_against_the_top_on_the_structures_mesh": -0.91, "parting_C6–H7_Å": 1.1, "forming_H7–O18_Å": 2.44, "bonded": "Ni to 3 Ni; O to 3 Ni"}, "top": {"eV_against_the_top_on_the_structures_mesh": 0.0, "parting_C6–H7_Å": 1.45, "forming_H7–O18_Å": 1.15, "bonded": "Ni to 4 Ni; O to 3 Ni"}, "after": {"eV_against_the_top_on_the_structures_mesh": -0.09, "parting_C6–H7_Å": 1.92, "forming_H7–O18_Å": 1.0, "bonded": "Ni to 4 Ni; O to 3 Ni"}}, "at_the_top": {"bonds_to_the_slab_Å": {"Ni1–Ni(s)": [2.27, 2.28, 2.63, 2.76], "O18–Ni(s)": [1.9, 1.91, 1.91]}, "own_bonds_Å": {"C2–C6": 1.51, "Ni1–C9": 2.25, "C6–C9": 1.42, "Ni1–C10": 2.13, "C9–C10": 1.46, "Ni1–C12": 2.06, "C10–C12": 1.41, "Ni1–C14": 2.05, "C12–C14": 1.45, "Ni1–C16": 2.12, "C9–C16": 1.45, "C14–C16": 1.42, "H7–O18": 1.15}, "bader_charge_e": -0.48, "bader_charges_e": {"Ni1": 0.3, "C2": 0.03, "C6": -0.11, "C9": -0.04, "C10": -0.1, "C12": -0.09, "C14": -0.09, "C16": -0.1, "O18": -1.0}, "work_function_eV": {"clean": 5.33, "with_it": 4.25}, "d_band_centre_of_the_bonded_atoms_when_clean_eV": -1.46, "moment_of_the_cell_μB": {"clean": 41.45, "with_it": 41.36}, "largest_move_of_a_slab_atom_Å": 0.15, "wavenumbers_cm-1": "1067i 43 46 59 105 125 141 153 159 211 270 296 343 350 381 410 446 549 576 623 659 768 788 805 838 854 877 888 982 1018 1028 1033 1044 1063 1128 1178 1197 1251 1300 1330 1360 1365 1409 1433 1436 1510 2914 2961 2999 3011 3128 3133 3143 3149", "structure_Å": "Ni1 0.00 0.00 1.82; C2 -3.76 -0.19 3.96; H3 -4.68 -0.79 3.85; H4 -3.76 0.26 4.97; H5 -3.82 0.63 3.23; C6 -2.54 -1.05 3.73; H7 -2.79 -1.51 2.38; H8 -2.55 -2.06 4.16; C9 -1.25 -0.47 3.64; C10 0.02 -1.19 3.58; H11 0.12 -2.27 3.60; C12 1.08 -0.25 3.55; H13 2.14 -0.49 3.54; C14 0.50 1.07 3.49; H15 1.05 2.00 3.44; C16 -0.91 0.94 3.49; H17 -1.62 1.75 3.45; O18 -3.01 -1.75 1.27; Ni(s) 1.86 1.06 0.07; Ni(s) -1.71 -1.01 0.10; Ni(s) -0.59 1.16 -0.05; Ni(s) 0.72 -1.12 -0.04; Ni(s) -3.02 -3.25 0.09; Ni(s) -4.30 -1.03 0.08"}}, "notes": ["In RPBE the top lies below the reactants or the products, so the barrier is only the rise to the higher of those."], "doubts": ["Some of these results are doubtful; see the notes after them."], "notes_on_the_results": {"doubts": ["Ni(cyclo[C(CHCH3)CHCHCHCH])* has a ring that lies on the slab, and holds its Ni by only one carbon, so it's well on the way to splitting."]}, "run_times": ["a search for a fragment's poses with the learned potential PET-MAD (81 atoms): 590 s on 16 vCPUs (AMD EPYC).", "a search for a step's saddles with the learned potential PET-MAD (82 atoms): 1,117 s on 16 vCPUs (AMD EPYC).", "rev-vdW-DF2 search for a saddle and its ends in our DFT code, with the learned potential PET-MAD choosing the steps, 2 runs (82 atoms): 1,386 to 1,927 s each on 16 vCPUs (AMD EPYC, Intel Xeon).", "rev-vdW-DF2 relaxation of a slab in our DFT code (64 atoms): 78 s on 16 vCPUs (AMD EPYC).", "rev-vdW-DF2 single point on a slab in our DFT code, with a search for lower electronic states, 3 runs (64 to 82 atoms): 123 to 325 s each on 16 vCPUs (AMD EPYC, Intel Xeon).", "r²SCAN+rVV10 single point on a slab in our DFT code, with a search for lower electronic states, 2 runs (64 to 82 atoms): 592 to 859 s each on 16 vCPUs (AMD EPYC).", "optB88-vdW single point on a slab in our DFT code, with a search for lower electronic states, 2 runs (64 to 82 atoms): 463 to 904 s each on 16 vCPUs (Intel Xeon).", "RPBE single point on a slab in our DFT code, with a search for lower electronic states, 2 runs (64 to 82 atoms): 186 to 187 s each on 16 vCPUs (AMD EPYC, Intel Xeon).", "searches for saddles and their ends with a learned potential, and not DFT (82 atoms): 14 s on one shared H100.", "rev-vdW-DF2 force constants of an adsorbate by finite differences in our DFT code, 3 runs (82 atoms): 872 to 1,027 s each on 16 vCPUs (AMD EPYC)."]}